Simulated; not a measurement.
{"formula": "Rb2MoF6", "space_group": "P-3m1", "property": "band gap", "method": {"name": "HSE06, without phonons or spin–orbit coupling", "program": "dft", "known_error": "In our one test on a magnet of a 4d or 5d metal HSE06's gap was about 2 eV wider than the measured one, and in 44 magnetic insulators of 3d metals it missed by 0.7 eV on average."}, "notes": ["The least direct gap is taken within one spin.", "An atomic sphere holds only a third to three quarters of a 4d or 5d ion's spin.", "The remaining notes are on the crystal's structure and ground state.", "The gap in r²SCAN+U may be too narrow, but a U on Mo or W can also open a gap in a crystal that is really a metal.", "r²SCAN+U can choose the wrong magnetic order, or give one to a crystal that really has none."], "caution": "The crystal's structure or ground state is in some doubt; see the notes after the results.", "values": {"band_gap_eV": 2.17, "gap_type": "indirect", "valence_top_at": "M", "conduction_bottom_at": "Γ", "least_direct_gap_eV": 2.23, "least_direct_gap_at": "M", "sizes_of_the_largest_moments_within_atomic_spheres_μB": {"Mo": 1.11}}, "structure": {"cell": {"a": 5.993, "c": 4.808}, "sites": [["Rb", "2d", "1/3", "2/3", 0.2972], ["Mo", "1a", 0, 0, 0], ["F", "6i", 0.1569, 0.8431, 0.7704]], "relaxed_in": "r²SCAN+U (U = 2.7 eV on Mo)", "starting_structure": "a calculated one, made by putting other elements into a structure from the Materials Project or the Crystallography Open Database and relaxing it with the learned potential PET-OMat"}, "ground_state": {"method": "r²SCAN+U", "program": "dft", "energy_above_hull_meV_per_atom": 0, "band_gap_eV": 1.85, "magnetic_order": "ferromagnetic", "kind_of_order_is_decided_in_this_method": false}, "notes_on_the_results": {"notes": ["Both edges belong to the majority spin.", "The remaining notes are on the crystal's structure and ground state.", "The magnetic order is undecided, since the lowest states are too close to rank with confidence.", "The gap depends on the order: in r²SCAN+U and on the same k-points, another state, with opposed spins and no net moment, has a gap that is 0.14 eV wider."]}, "run_times": {"this_property": ["HSE06 single point with band energies, 2 runs (9 atoms, 60 k-points, bands at 3 k-points, spin-polarised): 12 to 27 s each on 16 vCPUs (AMD EPYC).", "PBEsol+U single point, 2 runs (9 atoms, 18 k-points, spin-polarised): 4 to 5 s each on 4 vCPUs (Intel Xeon 6975P-C).", "PBEsol+U search for the lowest filling of the orbitals (9 atoms, 18 k-points, spin-polarised, light settings): 18 s on 4 vCPUs (Intel Xeon Platinum 8488C).", "Together these used 12 vCPU-minutes."]}}